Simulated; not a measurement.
{"formula": "PoO2", "space_group": "Fm-3m", "property": "spin–orbit splittings at the band edges", "method": {"name": "r²SCAN with spin–orbit coupling", "program": "dft", "known_error": "In our tests on 11 semiconductors with no atom heavier than tellurium, r²SCAN's split-off energies were typically 5% under the measured ones (in Carrier and Wei, arXiv:cond-mat/0403409), while its gaps are usually too narrow, and its spin splittings have had only one test against measurement (Sakano et al., arXiv:1205.3005)."}, "notes": ["The bands, and so the gap, were made self-consistent with spin–orbit coupling, with no atom moved.", "The crystal has an inversion, which with time reversal keeps every level twofold, so no band's spins are split.", "The remaining notes are on the crystal's structure and ground state.", "A real form can lie above another if it is made at high pressure or temperature. DFT can also misrank two forms, as r²SCAN puts rutile above anatase, and hcp Co above bcc.", "Nearly all the compounds of Po from which the hull is built are copies of like elements' compounds, so a missing competing phase is likelier than usual.", "Without spin–orbit coupling, the gap in r²SCAN of a compound of Pb, Bi or Po can be far wider than the real one, as it is in PbTe and Bi₂Te₃.", "With spin–orbit coupling a gap in r²SCAN is usually too narrow, so it needn't be nearer the real one than the gap without."], "caution": "The crystal's structure or ground state is in some doubt; see the notes after the results.", "values": {"r²SCAN_gap_without_the_coupling_eV": 1.95, "r²SCAN_gap_with_the_coupling_eV": 1.33, "valence_top_at": "L", "conduction_bottom_at": "Γ", "valence_spin_splitting_meV": 0, "valence_spin_splitting_coefficient_α_eV_Å": 0, "conduction_spin_splitting_meV": 0, "conduction_spin_splitting_coefficient_α_eV_Å": 0}, "structure": {"cell": {"a": 5.453}, "sites": [["Po", "4a", 0, 0, 0], ["O", "8c", 0.25, 0.25, 0.25]], "relaxed_in": "r²SCAN", "starting_structure": "a measured one from the Crystallography Open Database"}, "ground_state": {"method": "r²SCAN", "program": "dft", "energy_above_hull_meV_per_atom": 73, "magnetic_order": "none"}, "notes_on_the_results": {"notes": ["Without the coupling, neither edge is a threefold level that lies clear of the other bands, so no split-off energy is given.", "The remaining notes are on the crystal's structure and ground state.", "Its volume ends 9% smaller than in the measured structure from which it began, which is beyond the usual error.", "The crystal lies 73 meV per atom above another structure of this formula, one built by analogy with a form of TeO₂, in space group Pbca."]}, "run_times": {"this_property": ["r²SCAN+SOC single point with band energies (3 atoms, 6×6×6 k-mesh, with a search for the band edges over many further k-points): 11 s on 4 vCPUs (AMD EPYC)."]}}